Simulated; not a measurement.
{"formula": "Ti3InC", "space_group": "Pm-3m", "property": "electron–phonon coupling and superconductivity", "method": {"name": "Harmonic phonons and their coupling to the electrons by linear response in r²SCAN, without spin–orbit coupling, and then the isotropic Eliashberg equations, with an assumed μ* of 0.13, the conventional value (arXiv:cond-mat/9604124), which we take at the phonons' root mean square energy", "program": "dft", "known_error": "In our tests on 39 superconductors it gave 0.3 to 5.5 times the measured transition temperature, and typically 1.3 times, on 20 its λ was typically 1.5 times the value inferred from experiment, and a few metals that hardly superconduct, or don't, got transitions of up to 12 K."}, "notes": ["The mesh of phonons stands for a supercell 13 Å wide. The electrons' smearing of 0.4 eV, with which the phonons were calculated, can hide a weak charge-density wave. For the sums over the Fermi surface, the phonons and their coupling were interpolated onto a much denser mesh.", "A transition temperature of zero means that none was found down to 0.1 K."], "caution": "Some of these results are doubtful; see the notes after them.", "structure": {"cell": {"a": 4.232}, "sites": [["Ti", "3c", 0, 0.5, 0.5], ["In", "1a", 0, 0, 0], ["C", "1b", 0.5, 0.5, 0.5]], "relaxed_in": "r²SCAN", "starting_structure": "a calculated one from the Materials Project"}, "values": {"electron_phonon_coupling_lambda": 0.29, "lambda_by_the_element_that_moves": {"Ti": 0.19, "In": 0.08, "C": 0.02}, "three_lowest_branches_share_of_lambda_percent": 35, "most_strongly_coupled_share_of_the_zone_that_gives_half_of_lambda_percent": 38, "superconducting_temperature_K": 0.0, "superconducting_temperature_at_other_mu_star_K": {"0.10": 0, "0.16": 0}, "superconducting_temperature_anisotropic_K": 0.0, "sommerfeld_coefficient_with_phonon_enhancement_mJ_per_K2_per_mol_of_formula_units": 9.4, "states_of_both_spins_at_fermi_level_per_eV_per_atom": 0.62, "plasma_energy_eV": 2.9, "root_mean_square_fermi_speed_1e6_m_per_s": 0.28, "coupling_weighted_logarithmic_mean_phonon_energy_meV": 22, "coupling_weighted_root_mean_square_phonon_energy_meV": 29, "lambda_times_mean_square_phonon_energy_meV2": 240, "phonon_energy_below_which_half_of_lambda_lies_meV": 24, "highest_phonon_energy_meV": 79}, "ground_state": {"method": "r²SCAN", "program": "dft", "energy_above_hull_meV_per_atom": 0, "magnetic_order": "none"}, "notes_on_the_results": {"notes": ["With an eighth of the points on the mesh for the Fermi surface, λ comes out 2% lower. The full mesh's density of states is within 3% of the converged one. The phonons' own mesh wasn't refined. The phonons were calculated directly at none of the wavevectors that would double the primitive cell, so an instability there could be missed."]}, "run_times": {"this_property": ["r²SCAN single point, 2 runs (5 atoms): 4 s (128 k-points) and 6 s (1,372 k-points) on 4 vCPUs (AMD EPYC).", "r²SCAN relaxation (5 atoms, 500 k-points, 3 steps): 7 s on 4 vCPUs (AMD EPYC).", "r²SCAN DFPT electron–phonon coupling with its ground state, Boltzmann resistivity and Eliashberg equations (5 atoms, 9×9×9 k-mesh, 3×3×3 q-mesh, 24×24×24 fine k- and q-mesh): 13 min on 16 vCPUs (AMD EPYC).", "Together these used 3.4 vCPU-hours."]}}